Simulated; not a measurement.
{"material": "HfO2 with Pr on 12.5% of the cation sites and compensating vacancies on 3.12% of the O sites, stress-free", "wanted": "its permittivity, stiffness and piezoelectric constants", "series": ["HfO2 with 4 X on cation sites and 2 anion vacancies, in a cell of 32 formula units, stress-free: the element X changes", "Fluorite oxides with 4 Pr on cation sites and 2 anion vacancies, in a cell of 32 formula units, stress-free: the host changes", "HfO2 with 2n Pr on cation sites and n anion vacancies, in a cell of 32 formula units, stress-free: the number n changes"], "method": "Plane-wave PAW DFT in our DFT code, at 0 K, in a neutral periodic cell of 32 formula units, Hf28Pr4O62, with a smooth cutoff centred at 570 eV (510 in HSE06). Structures were searched with the learned potential PET-MAD, and relaxed on the forces of r²SCAN+rVV10. The cations are in one fixed quasi-random arrangement. Vacancies and guest anions are on the lowest sites that a search of each stress-free phase found. The search for the tetragonal phase leans against forms in which Hf and Zr lose their eighth bond, so such a form can lie lower. The cell's edges are relaxed and its angles held, but for the monoclinic one. The 4f shell of Pr is held in the core. Values in r²SCAN, PBEsol, LDA and HSE06 are each relaxed again in that functional, on its own lattice. Gaps are between the last filled and the first empty level on four k-points that include Γ, after a search for lower electronic states. Optical permittivities and Born charges are by perturbation theory, on k-points that our DFT code refines. The ions' harmonic response, the stiffness and the Berry phases are by finite differences on the k-point (¼, ¼, ¼), and in HSE06 on those four points.", "definitions": "Permittivities are relative and at fixed strain, stiffnesses are at fixed field, and piezoelectric constants are the proper ones. All are those of one domain, with no part from moving walls, hopping defects or a change of phase. Axes 1, 2 and 3 are x, y and z, which lie along or near each cell's a, b and c. In the polar phase a is the long axis, and c points along the polarisation as counted from the fluorite structure. The tetragonal phase has a cell like the fluorite's, and its fourfold axis is that of its largest shift, which is usually a. d33f is along c, with the plane across it clamped. A mean is a third of the trace. The effective polar frequency is that at which one vibration with all the Born charges' strength would give the ions' part of the permittivity. The shifts are means along axis 3, for a field or a strain along it, and linearity is tested only there. Coordinations are Hoppe's effective ones.", "known_errors": ["Mean errors of r²SCAN+rVV10 against measurements at room temperature, with marks that were set beforehand: monoclinic and polar fluorites' static permittivity, 17% on 4 values (mark 25%); bulk yttria-stabilised zirconia's static permittivity, 21% on 4 values (mark 20%) and 44% on 1 change with doping, which misses; doped tetragonal and cubic films' static permittivity, 41% on 6 values (mark 25%), which misses; yttria-stabilised zirconia's optical permittivity, 9% on 1 value (mark 10%).", "For HfO2 and its alloys alone, the sizes were off by these amounts: static permittivity −31 to +145% (8 values).", "For ZrO2 and its alloys alone, the sizes were off by these amounts: static permittivity −11 to +27% (6 values); optical permittivity +9% (1 value).", "Laboratories differ by up to about half on these permittivities. Stiffnesses, piezoelectric constants, strained films and uncompensated vacancies weren't checked against measurements.", "Against denser k-meshes, in one or two doped cells, the semilocal permittivities, stiffnesses and e33 moved by 0.2% at most, and the shears' e by under 2%, but the one k-point splits tetragonal HfO2's two equal principal values by up to 6%.", "In 16 polar cells VASP, along our DFT code's patterns of shifts, differed on average by 2.9% in the ions' part of ε33, 3.7% in e33 and 0.6% in C33.", "In 3 doped hafnias, the standard deviation between two or three quasi-random arrangements was 0 to 2% in the monoclinic phase's mean static permittivity, 1 to 5% in the polar one's, 18 to 39% in the tetragonal one's and 7 to 43% in e33.", "In 5 doped zirconias, the standard deviation between two or three quasi-random arrangements was 0 to 1% in the monoclinic phase's mean static permittivity, 1 to 10% in the polar one's, 2 to 7% in the tetragonal one's and 3 to 32% in e33."], "doubts": ["Some of these results are doubtful; see the notes after them."], "phases": {"polar orthorhombic (Pca2₁)": {"mean_static_permittivity": {"r²SCAN+rVV10": 24.1, "r²SCAN": 25.1, "PBEsol": 25.7, "LDA": 24.2, "HSE06": 24.3}, "static_permittivity_11_22_33": {"r²SCAN+rVV10": [20.8, 25.5, 26.0], "r²SCAN": [21.0, 26.7, 27.5], "PBEsol": [21.9, 27.5, 27.6], "LDA": [21.2, 25.7, 25.6], "HSE06": [20.3, 25.5, 27.2]}, "mean_optical_permittivity": {"r²SCAN+rVV10": 4.65, "r²SCAN": 4.62, "PBEsol": 5.04, "LDA": 5.07, "HSE06": 4.34}, "e33_C_per_m2": {"r²SCAN+rVV10": -0.48, "r²SCAN": -0.56, "PBEsol": -0.36, "LDA": -0.36, "HSE06": -0.56}, "e31_C_per_m2": {"r²SCAN+rVV10": -0.24, "r²SCAN": -0.63, "PBEsol": -0.17, "LDA": 0.06, "HSE06": -0.71}, "e32_C_per_m2": {"r²SCAN+rVV10": -0.57, "r²SCAN": -0.7, "PBEsol": -0.52, "LDA": -0.44, "HSE06": -0.7}, "e15_C_per_m2": {"r²SCAN+rVV10": 0.22, "r²SCAN": 0.08, "PBEsol": 0.22, "LDA": 0.31, "HSE06": 0.07}, "e24_C_per_m2": {"r²SCAN+rVV10": 0.63, "r²SCAN": 0.64, "PBEsol": 0.69, "LDA": 0.72, "HSE06": 0.58}, "d33_pm_per_V": {"r²SCAN+rVV10": -0.8, "r²SCAN": -0.7, "PBEsol": -0.5, "LDA": -0.8, "HSE06": -0.7}, "d31_pm_per_V": {"r²SCAN+rVV10": 0.0, "r²SCAN": -1.5, "PBEsol": 0.2, "LDA": 1.0, "HSE06": -2.0}, "d32_pm_per_V": {"r²SCAN+rVV10": -1.2, "r²SCAN": -1.1, "PBEsol": -1.3, "LDA": -1.1, "HSE06": -1.0}, "d15_pm_per_V": {"r²SCAN+rVV10": 3.6, "r²SCAN": 1.5, "PBEsol": 3.9, "LDA": 4.6, "HSE06": 1.2}, "d24_pm_per_V": {"r²SCAN+rVV10": 8.1, "r²SCAN": 8.8, "PBEsol": 9.7, "LDA": 9.2, "HSE06": 7.8}, "d33f_pm_per_V": {"r²SCAN+rVV10": -1.22, "r²SCAN": -1.45, "PBEsol": -0.95, "LDA": -0.9, "HSE06": -1.45}, "C11_C22_C33_GPa": {"r²SCAN+rVV10": [315, 399, 388], "r²SCAN": [286, 389, 378], "PBEsol": [298, 383, 371], "LDA": [351, 409, 400], "HSE06": [278, 393, 378]}, "C23_C13_C12_GPa": {"r²SCAN+rVV10": [139, 98, 131], "r²SCAN": [131, 83, 118], "PBEsol": [134, 93, 124], "LDA": [149, 119, 144], "HSE06": [128, 74, 112]}, "C44_C55_C66_GPa": {"r²SCAN+rVV10": [78, 66, 87], "r²SCAN": [75, 60, 83], "PBEsol": [73, 61, 82], "LDA": [78, 71, 90], "HSE06": [76, 58, 82]}, "Hill_bulk_and_shear_moduli_GPa": {"r²SCAN+rVV10": [202, 92], "r²SCAN": [187, 88], "PBEsol": [192, 86], "LDA": [219, 95], "HSE06": [182, 88]}, "gap_eV": {"r²SCAN+rVV10": 4.43, "r²SCAN": 4.5, "PBEsol": 3.93, "LDA": 3.86, "HSE06": 5.64}, "lattice_constants_A": {"r²SCAN+rVV10": [5.234, 5.095, 5.147], "r²SCAN": [5.257, 5.105, 5.162], "PBEsol": [5.228, 5.092, 5.143], "LDA": [5.174, 5.052, 5.099], "HSE06": [5.256, 5.108, 5.162]}, "what_explains_them_in_r²SCAN+rVV10": {"volume_per_cation_site_A3": 34.31, "density_g_per_cm3": 9.911, "by_element": {"Pr": {"coordination": 7.3, "bond_A": 2.395, "bader_charge_e": 2.22, "mean_born_charge_e": 4.14, "shift_against_O_pm_per_MV_per_cm": 0.99, "shift_against_O_pm_per_percent_of_strain": -0.92}, "Hf": {"coordination": 6.5, "bond_A": 2.129, "bader_charge_e": 2.72, "mean_born_charge_e": 5.17, "shift_against_O_pm_per_MV_per_cm": 0.91, "shift_against_O_pm_per_percent_of_strain": -0.41}, "O": {"coordination": 3.3, "bond_A": 2.145, "bader_charge_e": -1.37, "mean_born_charge_e": -2.6}}, "largest_shear_stress_that_the_held_shape_leaves_GPa": 0.5, "anions'_mean_polar_shift_A": 0.189, "vacancies'_and_guest_anions'_sites": [{"what": "anion vacancy", "bonded_sites": ["Hf", "Hf", "Hf"], "nearest_dopant_A": 3.5, "nearest_vacancy_A": 4.8}, {"what": "anion vacancy", "bonded_sites": ["Hf", "Hf", "Hf"], "nearest_dopant_A": 3.7, "nearest_vacancy_A": 4.8}], "effective_polar_frequency_per_cm": 274, "ions'_part_of_the_permittivity_33": {"linear": 21.3, "between fields of ±1 MV/cm": 21.4}, "with_the_ions_clamped": {"e33_C_per_m2": 0.42, "C33_GPa": 446}, "ions'_part_of_e33_C_per_m2": {"linear": -0.9, "between strains of ±0.5%": -0.91}}}, "tetragonal (P4₂/nmc)": {"mean_static_permittivity": {"r²SCAN+rVV10": 50.4, "PBEsol": 39.8, "LDA": 37.4}, "static_permittivity's_principal_values": {"r²SCAN+rVV10": [23.9, 60.5, 66.9], "PBEsol": [25.8, 43.2, 50.5], "LDA": [25.3, 33.1, 53.8]}, "mean_optical_permittivity": {"r²SCAN+rVV10": 4.7, "PBEsol": 5.09, "LDA": 5.13}, "gap_eV": {"r²SCAN+rVV10": 4.62, "PBEsol": 4.11, "LDA": 4.11}, "lattice_constants_A": {"r²SCAN+rVV10": [5.181, 5.123, 5.114], "PBEsol": [5.167, 5.121, 5.112], "LDA": [5.107, 5.076, 5.072]}, "share_of_Hf_and_Zr_with_eight_bonds_of_those_that_vacancies_allow": {"r²SCAN+rVV10": 0.57, "PBEsol": 0.57, "LDA": 0.81}, "no_value": {"r²SCAN+rVV10": "It's unstable against some strain, so nothing that rests on its stiffness is given.", "r²SCAN": "It distorted past our own limits for counting it as that phase. It ended 0.42 Å rms from the pure tetragonal phase, with 8 atoms over 0.7 Å from its sites, and 32% of the way to the antipolar phase.", "HSE06": "It distorted past our own limits for counting it as that phase. It ended 0.41 Å rms from the pure tetragonal phase, with 8 atoms over 0.7 Å from its sites, and 31% of the way to the antipolar phase."}, "what_explains_them_in_r²SCAN+rVV10": {"volume_per_cation_site_A3": 33.94, "density_g_per_cm3": 10.02, "by_element": {"Pr": {"coordination": 7.6, "bond_A": 2.408, "bader_charge_e": 2.22, "mean_born_charge_e": 4.17, "shift_against_O_pm_per_MV_per_cm": 3.32}, "Hf": {"coordination": 6.7, "bond_A": 2.141, "bader_charge_e": 2.73, "mean_born_charge_e": 5.22, "shift_against_O_pm_per_MV_per_cm": 3.01}, "O": {"coordination": 3.4, "bond_A": 2.158, "bader_charge_e": -1.38, "mean_born_charge_e": -2.63}}, "largest_shear_stress_that_the_held_shape_leaves_GPa": 0.6, "anions'_mean_tetragonal_shift_along_a_b_c_A": [0.16, 0.06, 0.05], "vacancies'_and_guest_anions'_sites": [{"what": "anion vacancy", "bonded_sites": ["Hf", "Hf", "Hf", "Hf"], "nearest_dopant_A": 4.0, "nearest_vacancy_A": 6.1}, {"what": "anion vacancy", "bonded_sites": ["Hf", "Hf", "Hf", "Hf"], "nearest_dopant_A": 4.0, "nearest_vacancy_A": 6.1}], "effective_polar_frequency_per_cm": 180, "ions'_part_of_the_permittivity_33": {"linear": 54.3, "between fields of ±1 MV/cm": 64.5}}}, "monoclinic (P2₁/c)": {"mean_static_permittivity": {"r²SCAN+rVV10": 17.9, "r²SCAN": 18.4, "PBEsol": 18.8, "LDA": 17.9, "HSE06": 17.7}, "static_permittivity's_principal_values": {"r²SCAN+rVV10": [15.4, 18.5, 19.9], "r²SCAN": [15.8, 18.9, 20.5], "PBEsol": [16.2, 19.3, 21.0], "LDA": [15.3, 18.4, 19.9], "HSE06": [15.5, 18.1, 19.7]}, "mean_optical_permittivity": {"r²SCAN+rVV10": 4.51, "r²SCAN": 4.48, "PBEsol": 4.87, "LDA": 4.9, "HSE06": 4.2}, "Hill_bulk_and_shear_moduli_GPa": {"r²SCAN+rVV10": [182, 88]}, "gap_eV": {"r²SCAN+rVV10": 4.22, "r²SCAN": 4.26, "PBEsol": 3.73, "LDA": 3.7, "HSE06": 5.34}, "lattice_constants_A": {"r²SCAN+rVV10": [5.316, 5.165, 5.227], "r²SCAN": [5.344, 5.186, 5.232], "PBEsol": [5.319, 5.169, 5.223], "LDA": [5.263, 5.122, 5.184], "HSE06": [5.351, 5.197, 5.228]}, "what_explains_them_in_r²SCAN+rVV10": {"angles_deg": [90.0, 90.0, 98.6], "volume_per_cation_site_A3": 35.48, "density_g_per_cm3": 9.585, "by_element": {"Pr": {"coordination": 6.6, "bond_A": 2.365, "bader_charge_e": 2.21, "mean_born_charge_e": 4.12, "shift_against_O_pm_per_MV_per_cm": 0.6}, "Hf": {"coordination": 6.5, "bond_A": 2.123, "bader_charge_e": 2.71, "mean_born_charge_e": 5.09, "shift_against_O_pm_per_MV_per_cm": 0.55}, "O": {"coordination": 3.3, "bond_A": 2.137, "bader_charge_e": -1.37, "mean_born_charge_e": -2.56}}, "largest_shear_stress_that_the_held_shape_leaves_GPa": 0.4, "vacancies'_and_guest_anions'_sites": [{"what": "anion vacancy", "bonded_sites": ["Hf", "Hf", "Pr"], "nearest_dopant_A": 2.1, "nearest_vacancy_A": 5.5}, {"what": "anion vacancy", "bonded_sites": ["Hf", "Hf", "Hf"], "nearest_dopant_A": 3.6, "nearest_vacancy_A": 5.5}], "effective_polar_frequency_per_cm": 325, "ions'_part_of_the_permittivity_33": {"linear": 14.0, "between fields of ±1 MV/cm": 14.0}}}}, "changes": {"from": "HfO2, stress-free", "the polar phase's mean static permittivity": {"r²SCAN+rVV10": 3.2, "r²SCAN": 3.5, "PBEsol": 3.4, "LDA": 3.1, "HSE06": 3.5, "methods_agree_on_the_sign": "yes"}, "the polar phase's e33, in C/m²": {"r²SCAN+rVV10": 0.92, "r²SCAN": 0.71, "PBEsol": 0.98, "LDA": 1.11, "HSE06": 0.74, "methods_agree_on_the_sign": "yes"}, "the polar phase's d33 with its plane clamped, in pm/V": {"r²SCAN+rVV10": 2.2, "r²SCAN": 1.65, "PBEsol": 2.47, "LDA": 2.74, "HSE06": 1.66, "methods_agree_on_the_sign": "yes"}, "the tetragonal phase's mean static permittivity": {"r²SCAN+rVV10": -29.2, "PBEsol": -45.6, "LDA": -18.8, "methods_agree_on_the_sign": "yes"}, "the monoclinic phase's mean static permittivity": {"r²SCAN+rVV10": 0.6, "r²SCAN": 0.8, "PBEsol": 0.6, "LDA": 0.4, "HSE06": 0.7, "methods_agree_on_the_sign": "yes"}}, "r²SCAN+rVV10_structure_of_the_polar_phase": {"cell_A": [[10.468, 0.0, 0.0], [0.0, 10.189, 0.0], [0.0, 0.0, 10.295]], "fractional_positions": {"Pr": "0.9988 0.0082 0.9997; 0.7529 0.4913 0.7359; 0.5020 0.4984 0.4918; 0.5008 0.2424 0.2493", "Hf": "0.9832 0.9915 0.5115; 0.0138 0.7576 0.7523; 0.0141 0.7584 0.2467; 0.9824 0.4958 0.9923; 0.9917 0.4926 0.4884; 0.0185 0.2628 0.7459; 0.9947 0.2638 0.2417; 0.7651 0.9936 0.7539; 0.7677 0.9926 0.2580; 0.7371 0.7640 0.0056; 0.7346 0.7609 0.5020; 0.7630 0.4958 0.2459; 0.7309 0.2649 0.9968; 0.7579 0.2483 0.4817; 0.4899 0.9894 0.0086; 0.4711 0.9749 0.4971; 0.5210 0.7631 0.7631; 0.5133 0.7543 0.2486; 0.4848 0.4981 0.0013; 0.5008 0.2494 0.7612; 0.2686 0.9892 0.7613; 0.2573 0.9854 0.2398; 0.2337 0.7492 0.9936; 0.2273 0.7552 0.5056; 0.2668 0.4941 0.7502; 0.2576 0.4925 0.2471; 0.2415 0.2631 0.0088; 0.2571 0.2592 0.5146", "O": "0.8655 0.8572 0.8763; 0.8782 0.8498 0.6279; 0.8648 0.8642 0.3806; 0.8799 0.8602 0.1369; 0.9340 0.5952 0.8245; 0.8221 0.5866 0.5405; 0.9344 0.5912 0.3106; 0.8175 0.5977 0.0701; 0.8737 0.3441 0.8737; 0.9010 0.3491 0.6077; 0.8692 0.3665 0.3654; 0.8817 0.3689 0.1182; 0.9290 0.0966 0.8031; 0.8188 0.0870 0.5812; 0.9182 0.1147 0.3571; 0.8359 0.1269 0.1172; 0.6176 0.9007 0.8828; 0.6217 0.9165 0.6287; 0.6056 0.8746 0.3837; 0.6373 0.8963 0.1364; 0.6737 0.6690 0.8436; 0.5919 0.6669 0.6048; 0.6721 0.6497 0.3328; 0.5658 0.6648 0.0761; 0.6005 0.3834 0.8752; 0.6292 0.3144 0.6132; 0.6398 0.3786 0.3627; 0.6342 0.4016 0.1130; 0.6746 0.1536 0.8247; 0.6489 0.1143 0.3741; 0.5923 0.1440 0.0697; 0.3692 0.8568 0.8806; 0.3769 0.8598 0.6285; 0.3627 0.8526 0.3776; 0.3846 0.8635 0.1320; 0.4307 0.5946 0.8275; 0.3151 0.6049 0.5845; 0.4208 0.5935 0.3018; 0.3143 0.5925 0.0704; 0.3609 0.3553 0.8769; 0.3831 0.3605 0.6346; 0.3492 0.3673 0.3772; 0.3747 0.3697 0.1188; 0.4201 0.0948 0.8547; 0.3757 0.1165 0.6196; 0.3481 0.1055 0.3779; 0.3454 0.1067 0.1016; 0.1266 0.8829 0.8666; 0.1337 0.8952 0.6249; 0.1097 0.9055 0.3700; 0.1431 0.8721 0.1248; 0.1775 0.6521 0.8256; 0.0628 0.6596 0.5755; 0.1728 0.6506 0.3361; 0.0677 0.6534 0.0754; 0.1187 0.3904 0.8727; 0.1415 0.3957 0.6213; 0.1136 0.3616 0.3708; 0.1250 0.3878 0.1189; 0.1697 0.1429 0.8600; 0.0994 0.1469 0.5791; 0.1201 0.1331 0.1634"}}, "notes_on_the_results": {"doubts": ["In every method the polar cell lies 34 to 36% of the way from the pure phase to the tetragonal phase, so its piezoelectric constants can be far from an undistorted one's.", "In r²SCAN+rVV10 and PBEsol the tetragonal cell has distorted with the cell's own period, and only 57% of the Hf and Zr that could have eight bonds keep them. That can halve its permittivity. The other methods are in a less distorted form.", "In r²SCAN+rVV10 the tetragonal cell would deform if it were wholly free, so its permittivity is only that of a held cell. The other methods weren't tested for that."]}, "run_times": ["one phase's search with PET-MAD, and its r²SCAN+rVV10 relaxations in our DFT code, 6 runs (94 atoms): 772 to 3,624 s each on 8 vCPUs (AMD EPYC, Intel Xeon).", "r²SCAN+rVV10 relaxations and responses to fields and strains, for 3 phases, in our DFT code (94 atoms): 4,228 s on 16 vCPUs (AMD EPYC).", "the phases relaxed again in r²SCAN, in our DFT code, with steps from PET-MAD (94 atoms): 1,104 s on 8 vCPUs (Intel Xeon).", "r²SCAN relaxations and responses to fields and strains, for 2 phases, in our DFT code (94 atoms): 2,371 s on 16 vCPUs (AMD EPYC 9755).", "the phases relaxed again in PBEsol, in our DFT code, with steps from PET-MAD (94 atoms): 572 s on 8 vCPUs (Intel Xeon).", "PBEsol relaxations and responses to fields and strains, for 3 phases, in our DFT code (94 atoms): 1,925 s on 16 vCPUs (Intel Xeon).", "the phases relaxed again in LDA, in our DFT code, with steps from PET-MAD (94 atoms): 455 s on 8 vCPUs (Intel Xeon).", "LDA relaxations and responses to fields and strains, for 3 phases, in our DFT code (94 atoms): 1,192 s on 16 vCPUs (AMD EPYC).", "HSE06 relaxations and responses to fields and strains, for 3 phases, in our DFT code (94 atoms): 518 s on one H100."]}